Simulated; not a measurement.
{"formula": "PdO", "space_group": "P4_2/mmc", "property": "Bader charges", "method": {"name": "r²SCAN, with Bader's analysis of the density", "program": "our DFT code", "known_error": "In our tests on over 100 crystals, our DFT code's and VASP's mean charges of an element differed by 0.01 e in the median, and by about 0.3 e at most, in perchlorates, where our DFT code's match a calculation with all the electrons."}, "notes": ["A Bader charge is not an oxidation state: in a salt it's usually smaller, and in an alloy it also counts how the atoms share the space.", "Our own script averages the atoms' charges, and gives any maximum of the density on a bond between two like atoms of a non-metal or metalloid to those atoms.", "Electrons between the atoms, as in an electride, count as an atom's unless the density has a maximum there."], "caution": "The crystal's structure or ground state is in some doubt; see the notes after the results.", "structure": {"cell": {"a": 3.054, "c": 5.365}, "sites": [["Pd", "2c", 0, 0.5, 0], ["O", "2e", 0, 0, 0.25]], "relaxed_in": "r²SCAN", "starting_structure": "a calculated one from the Open Quantum Materials Database"}, "values": {"mean_charges_e": {"Pd": 0.9, "O": -0.9}, "mean_basin_volumes_Å3": {"Pd": 15.3, "O": 9.7}}, "ground_state": {"method": "r²SCAN", "program": "our DFT code", "energy_above_hull_meV_per_atom": 0, "magnetic_order": "none"}, "notes_on_the_results": {"notes": ["The remaining notes are on the crystal's structure and ground state.", "The crystal's relaxation began in space group C2/c with 4 atoms in the primitive cell, and ended within 0.03 Å of the higher symmetry of space group P4_2/mmc.", "The ground state's bands, in r²SCAN, touch or overlap only slightly, and that functional can close a real gap."]}, "run_times": {"this_property": ["Our DFT code, r²SCAN single point with Bader charges (4 atoms, 4,096 k-points): 11 s on 4 vCPUs (AMD EPYC)."]}}